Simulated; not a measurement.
{"formula": "Cu2ZnSnS4", "space_group": "I-42m", "property": "effective masses", "method": {"name": "r²SCAN without spin–orbit coupling or phonons, as the bare bands' conductivity masses, averaged over each edge's carriers at 300 K", "program": "The DFT code and BoltzTraP2 26.3.1"}, "notes": ["A carrier's mass is the harmonic mean over directions.", "The distance to the next band is the least at one k-point, among the states within 0.1 eV of the edge.", "A density-of-states mass gives the effective density of states at 300 K, and can lie under the conductivity mass where a band isn't parabolic.", "Spin–orbit coupling splits a degenerate valence top, and can make the holes' density-of-states mass lighter.", "The remaining notes are on the crystal's structure and ground state.", "The ground state's two gaps alone don't show whether spin–orbit coupling has inverted the bands.", "r²SCAN puts Cu's and Ag's filled d levels too high, so such a compound's gap is typically 0.6 to 1.1 eV too narrow, and can close."], "caution": "Some of these results are doubtful; see the notes after them.", "values": {"electron_mass_mₑ": 0.13, "electron_masses_by_direction_mₑ": {"in the ab plane": 0.13, "along c": 0.14}, "electron_density_of_states_mass_mₑ": 0.11, "effective_density_of_conduction_states_at_300_K_per_cm3": 9.8e+17, "conduction_bottom_at": "Γ", "distance_to_the_next_conduction_band_eV": 1.68, "hole_mass_mₑ": 0.77, "hole_masses_by_direction_mₑ": {"in the ab plane": 0.7, "along c": 0.95}, "hole_density_of_states_mass_mₑ": 1.6, "effective_density_of_valence_states_at_300_K_per_cm3": 5e+19, "valence_top_at": "Γ", "distance_to_the_next_valence_band_eV": 0.0}, "structure": {"cell": {"a": 5.404, "c": 10.857}, "sites": [["Cu", "4d", 0, 0.5, 0.25], ["Zn", "2a", 0, 0, 0], ["Sn", "2b", 0, 0, 0.5], ["S", "8i", 0.2425, 0.2425, 0.1328]], "relaxed_in": "r²SCAN", "starting_structure": "a calculated one from the Materials Project"}, "ground_state": {"method": "r²SCAN", "program": "dft", "energy_above_hull_meV_per_atom": 5, "magnetic_order": "none"}, "notes_on_the_results": {"notes": ["Two bands meet at the valence top.", "The gap of these bands, 0.34 eV, is well under HSE06's with spin–orbit coupling, 1.15, so a light band's mass is probably too light."], "on_the_method": {"known_error": "These bands' gap is far from HSE06's, which our tests don't cover, and a light band's mass can then be off by a factor of two or more."}}, "run_times": {"this_property": ["r²SCAN single point with band energies, 3 runs (8 atoms, 147 k-points): from 12 s (bands at 46 k-points) to 43 s (bands at 134 k-points) on 4 vCPUs, summing to 92 s.", "r²SCAN single point with band energies, 3 runs (8 atoms, 147 k-points): from 10 s (bands at 320 k-points) to 13 s (bands at 257 k-points) on 16 vCPUs (AMD EPYC), summing to 33 s.", "BoltzTraP2, band interpolation and Boltzmann transport (8 atoms, 4 bands, 561 irreducible k-points): 22 s on 4 vCPUs (AMD EPYC).", "Together these used 16 vCPU-minutes."]}}